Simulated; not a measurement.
{"formula": "Ba6Ag2Zn", "space_group": "Immm", "property": "orbital make-up of the electronic states", "method": {"name": "r²SCAN, with Löwdin's projections of the states", "program": "our DFT code", "known_error": "In our tests on 61 crystals, our DFT code and VASP agreed within 0.05 eV on a centre and 1 point on a share nine times in ten, but another choice of orbitals often changes a share by 10 to 60% of itself, and typically moves a centre by 0.1 eV, or by 0.3 for an early metal's d and 0.7 for a metal's p."}, "notes": ["Our DFT code projects the states on free atoms' orbitals, made orthogonal by Löwdin's method, and our own script averages over energy, so counts and shares are approximate.", "The remaining notes are on the crystal's structure and ground state.", "r²SCAN can give a metal moments that are too large, or that the real one lacks, and can choose the wrong order."], "values": {"filled_shells": null, "shares_at_the_fermi_level_percent": null}, "structure": {"cell": {"a": 11.085, "b": 11.837, "c": 12.004}, "sites": [["Ba", "8l", 0, 0.3236, 0.2495], ["Ba", "8m", 0.1872, 0, 0.1619], ["Ba", "8n", 0.2702, 0.333, 0], ["Ag", "4g", 0, 0.1747, 0], ["Ag", "4i", 0, 0, 0.3829], ["Zn", "2b", 0, 0.5, 0.5], ["Zn", "2d", 0.5, 0, 0.5]], "relaxed_in": "r²SCAN", "starting_structure": "a guess, made by putting other elements into a known structure and scaling its cell"}, "ground_state": {"method": "r²SCAN", "program": "our DFT code", "energy_above_hull_meV_per_atom": 29, "magnetic_order": "ferromagnetic", "kind_of_order_is_decided_in_this_method": false}, "notes_on_the_results": {"notes": ["A run for this analysis departs from the ground state's: a moment differs by 0.71 μB. So one of the two isn't converged, or they are in different states. For that reason its figures, which follow, don't count as the crystal's values. Filled states per atom, of the shells that this analysis covers, with their centre, and in brackets their mean energies around the 10% and the 90% mark: Ba 5p, 6.0 electrons at −14.52 eV (−14.79 to −14.32); Ag 4d, 9.9 electrons at −5.01 eV (−5.35 to −4.67); Zn 3d, 10.0 electrons at −7.00 eV (−7.10 to −6.90). Energies are from the Fermi level, and states are counted down to −12 eV, or −17 for Ba 5p and Zn 3d. A shell may have gaps between its marks, and a little weight in a distant band can pull either one far out.", "A run for this analysis departs from the ground state's: a moment differs by 0.71 μB. So one of the two isn't converged, or they are in different states. For that reason its figures, which follow, don't count as the crystal's values. States at the Fermi level, per eV and per atom of each element: Ba 5d 0.725, Ag 4d 0.018 and Zn 3d 0.002. So the states there are 78% Ba 5d, 1% Ag 4d and 22% in other orbitals. The d shell of Ba is wide enough to take in part of its neighbours' states, so its share can be too high. All the states, of both spins, per eV and atom: 0.623 at the Fermi level. Below it they average 0.999 over 0.3 eV and 0.735 over 1.5 eV, and above it 1.018 and 1.266. Averaged over about 0.1 eV, the curve that gives those means has 1.045 at its own Fermi level, so the figures at the Fermi level depend much on how the states are smeared and sampled. Within 1.5 eV of the Fermi level, and averaged over about 0.1 eV, that density is highest (1.60) at +1.40 eV. It is lowest (0.086) at the lower end of that range.", "The remaining notes are on the crystal's structure and ground state.", "Another structure of this formula, one from Alexandria in space group Fmmm, lies 24 meV per atom below the crystal."]}, "run_times": {"this_property": ["Our DFT code, r²SCAN single point with density of states, 4 runs (18 atoms, 8×8×8 k-mesh for the density of states, spin-polarised): from 6.5 min (5×5×5 k-mesh) to 18 min (7×7×7 k-mesh) on 16 vCPUs (Intel Xeon), summing to 41 min.", "Of these, the runs added for the analysis of the shells (methods run: r²SCAN) used 6.4 vCPU-hours.", "Of these, the runs added for the analysis of the Fermi level (methods run: r²SCAN) used 4.5 vCPU-hours.", "A calculation may also rest on runs that weren't added for it."]}}